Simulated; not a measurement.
{"formula": "Ca2Mg(BO3)2", "space_group": "C2/m", "property": "infrared spectrum", "method": {"name": "r²SCAN, from the harmonic vibrations at Γ and the Born charges", "program": "dft", "known_error": "In our tests of r²SCAN on 200 measured infrared and Raman lines of 41 crystals, half of the frequencies were within 1.6% and nine in ten within 7%, soft ones worst, but no intensity was compared with a measurement."}, "notes": ["By symmetry, the optical modes are 9Ag + 6Bg, seen in Raman spectra alone; and 6Au + 9Bu, seen in infrared spectra alone.", "Only a few kinds of bond are examined in naming a mode's motion, so it may also stretch others.", "The lines are at their harmonic, transverse frequencies. Stability away from Γ wasn't calculated. Intensities are areas, averaged over directions and for a mole of the formula as it's written. A relative one has the largest as 100, and is null where symmetry forbids the line. Brackets give the direction of the field that is absorbed. Only the main shares of the kinetic energy are given.", "The remaining notes are on the crystal's structure and ground state.", "The gap in r²SCAN is typically 20 to 30% too narrow, by our tests."], "caution": "Some of these results are doubtful; see the notes after them.", "structure": {"cell": {"a": 8.684, "b": 5.056, "c": 5.887, "beta": 118.44}, "sites": [["Ca", "4i", 0.2046, 0, 0.6808], ["Mg", "2a", 0, 0, 0], ["B", "4i", 0.4467, 0, 0.24], ["O", "4i", 0.2696, 0, 0.1384], ["O", "8j", 0.0401, 0.2663, 0.2872]], "relaxed_in": "r²SCAN", "starting_structure": "a calculated one, made by putting other elements into a structure from the Materials Project or the Crystallography Open Database and relaxing it with the learned potential PET-OMat"}, "values": {"infrared_active_lines": 15, "strongest_line_cm-1": 1314, "its_intensity_km_per_mol": 2270, "total_intensity_km_per_mol": 7863, "highest_polar_longitudinal_frequency_cm-1": 1440, "lines": [{"frequency_cm-1": 105, "symmetry": "Bg", "relative_intensity": null, "raman_active": true, "kinetic_energy": "O 90%", "motion": "turns BO₃ groups"}, {"frequency_cm-1": 117, "symmetry": "Au (∥ b)", "relative_intensity": 16, "raman_active": false, "kinetic_energy": "O 63%, Ca 35%"}, {"frequency_cm-1": 160, "symmetry": "Bg", "relative_intensity": null, "raman_active": true, "kinetic_energy": "Ca 82%, O 17%"}, {"frequency_cm-1": 193, "symmetry": "Ag", "relative_intensity": null, "raman_active": true, "kinetic_energy": "Ca 65%, O 29%"}, {"frequency_cm-1": 211, "symmetry": "Au (∥ b)", "relative_intensity": 9, "raman_active": false, "kinetic_energy": "O 63%, Ca 29%"}, {"frequency_cm-1": 211, "symmetry": "Bu (⊥ b)", "relative_intensity": 26, "raman_active": false, "kinetic_energy": "Ca 58%, O 36%"}, {"frequency_cm-1": 213, "symmetry": "Ag", "relative_intensity": null, "raman_active": true, "kinetic_energy": "Ca 56%, O 38%"}, {"frequency_cm-1": 217, "symmetry": "Bg", "relative_intensity": null, "raman_active": true, "kinetic_energy": "O 82%"}, {"frequency_cm-1": 244, "symmetry": "Bu (⊥ b)", "relative_intensity": 24, "raman_active": false, "kinetic_energy": "Ca 62%, O 29%"}, {"frequency_cm-1": 265, "symmetry": "Ag", "relative_intensity": null, "raman_active": true, "kinetic_energy": "Ca 76%, O 22%"}, {"frequency_cm-1": 283, "symmetry": "Bg", "relative_intensity": null, "raman_active": true, "kinetic_energy": "O 94%", "motion": "turns BO₃ groups"}, {"frequency_cm-1": 301, "symmetry": "Ag", "relative_intensity": null, "raman_active": true, "kinetic_energy": "O 91%"}, {"frequency_cm-1": 309, "symmetry": "Bu (⊥ b)", "relative_intensity": 4, "raman_active": false, "kinetic_energy": "O 85%", "motion": "turns BO₃ groups"}, {"frequency_cm-1": 328, "symmetry": "Au (∥ b)", "relative_intensity": 10, "raman_active": false, "kinetic_energy": "O 65%, Mg 35%", "motion": "turns BO₃ groups"}, {"frequency_cm-1": 334, "symmetry": "Bu (⊥ b)", "relative_intensity": 20, "raman_active": false, "kinetic_energy": "Mg 78%, O 21%", "motion": "stretches Mg–O"}, {"frequency_cm-1": 368, "symmetry": "Ag", "relative_intensity": null, "raman_active": true, "kinetic_energy": "O 82%, B 17%", "motion": "shifts BO₃ groups"}, {"frequency_cm-1": 402, "symmetry": "Bu (⊥ b)", "relative_intensity": 12, "raman_active": false, "kinetic_energy": "Mg 85%", "motion": "stretches Mg–O"}, {"frequency_cm-1": 404, "symmetry": "Au (∥ b)", "relative_intensity": 15, "raman_active": false, "kinetic_energy": "O 56%, Mg 44%", "motion": "stretches Mg–O"}, {"frequency_cm-1": 580, "symmetry": "Au (∥ b)", "relative_intensity": 0, "raman_active": false, "kinetic_energy": "O 86%", "motion": "bends BO₃ groups"}, {"frequency_cm-1": 588, "symmetry": "Bg", "relative_intensity": null, "raman_active": true, "kinetic_energy": "O 91%", "motion": "bends BO₃ groups"}, {"frequency_cm-1": 613, "symmetry": "Ag", "relative_intensity": null, "raman_active": true, "kinetic_energy": "O 91%", "motion": "bends BO₃ groups"}, {"frequency_cm-1": 640, "symmetry": "Bu (⊥ b)", "relative_intensity": 1, "raman_active": false, "kinetic_energy": "O 87%", "motion": "bends BO₃ groups"}, {"frequency_cm-1": 724, "symmetry": "Bu (⊥ b)", "relative_intensity": 18, "raman_active": false, "kinetic_energy": "B 81%, O 19%", "motion": "bends BO₃ groups"}, {"frequency_cm-1": 795, "symmetry": "Ag", "relative_intensity": null, "raman_active": true, "kinetic_energy": "B 78%, O 22%", "motion": "bends BO₃ groups"}, {"frequency_cm-1": 961, "symmetry": "Bu (⊥ b)", "relative_intensity": 0, "raman_active": false, "kinetic_energy": "O 99%", "motion": "stretches B–O symmetrically"}, {"frequency_cm-1": 966, "symmetry": "Ag", "relative_intensity": null, "raman_active": true, "kinetic_energy": "O 99%", "motion": "stretches B–O symmetrically"}, {"frequency_cm-1": 1205, "symmetry": "Bg", "relative_intensity": null, "raman_active": true, "kinetic_energy": "B 74%, O 26%", "motion": "stretches B–O antisymmetrically"}, {"frequency_cm-1": 1236, "symmetry": "Au (∥ b)", "relative_intensity": 90, "raman_active": false, "kinetic_energy": "B 76%, O 23%", "motion": "stretches B–O antisymmetrically"}, {"frequency_cm-1": 1309, "symmetry": "Ag", "relative_intensity": null, "raman_active": true, "kinetic_energy": "B 73%, O 27%", "motion": "stretches B–O antisymmetrically"}, {"frequency_cm-1": 1314, "symmetry": "Bu (⊥ b)", "relative_intensity": 100, "raman_active": false, "kinetic_energy": "B 73%, O 27%", "motion": "stretches B–O antisymmetrically"}]}, "ground_state": {"method": "r²SCAN", "program": "dft", "energy_above_hull_meV_per_atom": 7, "magnetic_order": "none"}, "notes_on_the_results": {"notes": ["The second strongest line, at 1236 cm⁻¹, is 90% as strong as the strongest, so a small error could make them change places.", "The Born charges, as means over directions and each element's atoms, are 2.47 for Ca, 2.16 for Mg, 1.96 for B and −1.84 for O. A line's dipole needn't follow from the mean Born charges, since their principal values run from 0.74 to 2.64 for B and from −2.52 to −1.33 for O."]}, "run_times": {"this_property": ["r²SCAN DFPT Γ-point phonons, permittivity and Born charges with their ground state (11 atoms, 84 k-points, further k-points of its own for the field's response): 17 s on 16 vCPUs (AMD EPYC)."]}}